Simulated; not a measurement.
{"formula": "Cs2PdCl4", "space_group": "P4/mmm", "property": "spin–orbit splittings at the band edges", "method": {"name": "r²SCAN with spin–orbit coupling", "program": "dft", "known_error": "In our tests on 11 semiconductors with no atom heavier than tellurium, r²SCAN's split-off energies were typically 5% under the measured ones (in Carrier and Wei, arXiv:cond-mat/0403409), while its gaps are usually too narrow, and its spin splittings have had only one test against measurement (Sakano et al., arXiv:1205.3005)."}, "notes": ["The bands, and so the gap, were made self-consistent with spin–orbit coupling, with no atom moved.", "The crystal has an inversion, which with time reversal keeps every level twofold, so no band's spins are split.", "The remaining notes are on the crystal's structure and ground state.", "In our tests on compounds of Rh, Ir, Pd, Pt or Au with oxygen or a halogen, the gap in r²SCAN+rVV10 was typically 30 to 50% narrower than HSE06's, which may itself be too wide."], "structure": {"cell": {"a": 7.395, "c": 4.604}, "sites": [["Cs", "2e", 0, 0.5, 0.5], ["Pd", "1a", 0, 0, 0], ["Cl", "4j", 0.2218, 0.2218, 0]], "relaxed_in": "r²SCAN+rVV10", "starting_structure": "a measured one from the Crystallography Open Database"}, "values": {"r²SCAN_gap_without_the_coupling_eV": 1.99, "r²SCAN_gap_with_the_coupling_eV": 1.89, "valence_top_at": "M", "conduction_bottom_at": "M", "valence_spin_splitting_meV": 0, "valence_spin_splitting_coefficient_α_eV_Å": 0, "conduction_spin_splitting_meV": 0, "conduction_spin_splitting_coefficient_α_eV_Å": 0}, "ground_state": {"method": "r²SCAN+rVV10", "program": "dft", "energy_above_hull_meV_per_atom": 8, "magnetic_order": "none"}, "notes_on_the_results": {"notes": ["Without the coupling, the valence edge at M has three levels within 134 meV. With it, the second pair of levels there lies 118 meV lower than the first, and the third 305 meV lower. The closest fit to one threefold level has a split-off energy of 219 meV. That doesn't count as a value, since the fit misses one of the levels by 26 meV.", "Without the coupling, the conduction edge isn't a threefold level that lies clear of the other bands, so it gets no split-off energy.", "The remaining notes are on the crystal's structure and ground state.", "The crystal's relaxation began in space group Cmcm with 14 atoms in the primitive cell, and ended within 0.03 Å of the higher symmetry of space group P4/mmm."]}, "run_times": {"this_property": ["r²SCAN single point, 2 runs (7 atoms): 6 s (45 k-points) and 9 s (144 k-points) on 4 vCPUs (AMD EPYC).", "r²SCAN single point with band energies, 2 runs (7 atoms, 45 k-points): 6 s (bands at 3 k-points) and 9 s (bands at 33 k-points) on 4 vCPUs (AMD EPYC).", "r²SCAN+SOC single point with band energies (7 atoms, 45 k-points, with a search for the band edges over many further k-points): 8 s on 16 vCPUs (AMD EPYC).", "Together these used 4.1 vCPU-minutes."]}}